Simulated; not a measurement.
{"material": "I4/mcm CuAl₂(110) on P6₃/mmc AuSn(10-11)", "family": "joints between two conductors", "design": {"substrate": "AuSn", "film": "CuAl2", "fit": 1}, "method": "One abrupt interface between two stoichiometric slabs in vacuum, at 0 K, with the film strained to the substrate. Indices are on the axes of each space group's standard setting. Each crystal was relaxed beforehand in r²SCAN+rVV10 in VASP. The learned potential PET-MAD ranked its faces and endings, and with D3 chose the arrangement, and but for magnetic metals and some other magnets set the film's thinning and inner displacements and each slab's far face, which DFT holds as they are. r²SCAN+rVV10 in our DFT code (PAW, 480 eV, dipole correction) relaxed up to 6 Å on each side of the interface, and the same atoms of each slab alone, for up to three pairs of endings. The values are those of the pair with the highest work of separation less the cost of its two cuts, which is the potential's less what the bare slabs gain in DFT.", "check_against_measurements": {"summary": "The works were compared with published values for 30 pairs. The 6 pairs of solid elements, whose values rest on estimated surface energies, were 0.27 J/m² off (root mean square), but the 24 of a metal on a carbide, nitride or boride, mostly measured as liquid drops and then raised by 28% (the median by which the solid metals' calculated surface energies exceed their liquids' measured surface tensions), were 1.3 J/m² too high on average, and their differences hardly beat predicting none (1.15 against 1.26 J/m²). The work functions of 41 faces, nearly all of elements, were 0.31 eV off, and 0.11 eV too low on average. Works between other compounds, and the distance, are unchecked. About a fifth of the library was added after this comparison: most of its magnets, ordered alloys and semimetals, every crystal of over 24 atoms, and those with Pr, Nd or a noble gas.", "properties": {"work of separation": {"bar": "missed, with an error in a change of 1.18 J/m², against a bar of 0.45 and 1.44 for predicting no change", "least_change_taken_as_resolved": "1.45 J/m²"}, "contact potential": {"bar": "missed, with an error in a change of 0.41 eV, against a bar of 0.30 and 0.82 for predicting no change", "least_change_taken_as_resolved": "0.45 eV"}}}, "warnings": ["Nothing tests how far the two crystals would react in time, or whether this interface could be grown. Other faces, endings or oxygen contents can give very different values."], "caution": "Some of these results are doubtful; see the notes after them.", "substrate": {"formula": "AuSn", "space_group": "P6_3/mmc", "lattice_lengths_A": [4.334, 4.334, 5.586], "face": "(10-11)", "cells_in_the_ending": 1, "outer_planes_before_relaxing": "Au, AuSn at 1.4 Å, Sn at 1.8 Å", "on_the_relaxed_bare_face": "each element's outermost atom lies at a depth of 0.0 Å for Au and 0.7 Å for Sn", "bare_work_function_eV": 4.64}, "film": {"formula": "CuAl2", "space_group": "I4/mcm", "lattice_lengths_A": [5.99, 5.99, 4.791], "face": "(110)", "cells_in_the_ending": 1, "outer_planes_before_relaxing": "Al, Cu₂ at 0.8 Å, Al at 1.5 Å, Al₂ at 2.9 Å", "on_the_relaxed_bare_face": "each element's outermost atom lies at a depth of 0.0 Å for Al and 0.5 Å for Cu", "note": "The lattice lengths are the unstrained crystal's, and the bare levels the strained film's.", "bare_work_function_eV": 4.43}, "fit": "6 cells of CuAl₂(110) on 4 of AuSn(10-11), with [001] along [01-1-1], in 116.7 Å² and 172 atoms; the film is strained by −0.7% and −3.5% in the plane and +1.6% along its normal", "values": {"work_of_separation_J_per_m2": 1.92, "shortest_distance_across_A": 2.48, "contact_potential_eV": -0.21}, "standard_errors": {"work_of_separation_J_per_m2": 0.02, "contact_potential_eV": 0.04, "shortest_distance_across_A": 0.02}, "definitions": {"work_of_separation_J_per_m2": "The energy to part the interface into two relaxed slabs, with the film still strained.", "shortest_distance_across_A": "The shortest distance between an atom of the substrate and one of the film.", "contact_potential_eV": "The film's work function less the substrate's, on the bare faces that join.", "standard_errors": "Rough allowances for tied endings, a field in a slab, charge in r²SCAN's bands or a semimetal's gap on the k-mesh. They aren't statistical, and leave out the method's own error."}, "search": ["the learned potential PET-MAD, with D3's dispersion, relaxed 32 placings of 4 pairs of endings, and has a work of separation of 2.06 J/m² for this one", "AuSn ends, before relaxing and in one cell of its face, in Au, AuSn at 1.4 Å, Sn at 1.8 Å", "CuAl₂ ends, before relaxing and in one cell of its face, in Al, Cu₂ at 0.8 Å, Al at 1.5 Å, Al₂ at 2.9 Å"], "other_endings": ["in the same DFT with CuAl₂ ending in Al₂, Al at 1.3 Å, Cu₂ at 2.1 Å, Al at 2.9 Å, which ranks 0.03 J/m² behind: contact potential −0.12 eV and work of separation 1.89 J/m², with a bare work function of 4.51 eV for CuAl₂ and Al–Au nearest across (its joined cell's furthest atom, of Au, moved 2.36 Å; less sure, for a rearranged joined cell)", "in the same DFT with AuSn ending in AuSn, Sn at 0.5 Å, Au at 1.8 Å, which ranks 0.28 J/m² behind: contact potential +0.03 eV and work of separation 1.65 J/m², with a bare work function of 4.40 eV for AuSn and Al–Au nearest across (its joined cell's furthest atom, of Au, moved 0.62 Å)", "another pair of endings ties with the first, in this ranking or in the potential's alone, so its values could have come first"], "bonding": "shortest distance across 2.48 Å (Al–Au, the film's atom first); contacts within 1.17 times their covalent radii and 0.7 Å of both atoms' shortest: Al–Au 12.9 per nm² at 2.48–2.86 Å, Cu–Au 14.6 per nm² at 2.51–3.12 Å, Cu–Sn 1.7 per nm² at 2.85–2.99 Å, Al–Sn 2.6 per nm² at 2.95–3.02 Å", "structure": {"cell_A": [[-6.501, 6.73, 0.0], [-10.836, -6.73, 0.0], [0.0, 0.0, 38.4]], "symbols": "Sn Au Sn Au Sn Au Sn Au Sn Au Sn Au Sn Au Sn Au Sn Au Sn Au Sn Au Sn Au Sn Au Sn Au Sn Au Sn Au Sn Au Sn Au Sn Au Sn Au Sn Au Sn Au Sn Au Sn Au Sn Au Sn Au Sn Au Sn Au Sn Au Sn Au Sn Au Sn Au Al Al Al Cu Cu Al Al Al Al Cu Cu Al Al Al Al Cu Cu Al Al Al Al Cu Cu Al Al Al Al Cu Cu Al Al Al Al Cu Cu Al Al Al Al Cu Cu Al Al Al Al Cu Cu Al Al Al Al Cu Cu Al Al Al Al Cu Cu Al Al Al Al Cu Cu Al Al Al Al Cu Cu Al Al Al Al Cu Cu Al Al Al Al Cu Cu Al Al Al Al Cu Cu Al Al Al Al Cu Cu Al Al Al Al Cu Cu Al Al Al Al Cu Cu Al", "substrate_atoms": 64, "positions_from_the_learned_potential_A": [[-10.83, 1.29, 7.39], [-6.49, -3.55, 7.7], [-4.32, -1.92, 7.77], [-13.0, 0.57, 9.12], [-6.5, -3.67, 10.5], [-4.33, -1.83, 10.68], [-6.5, 0.04, 10.89], [-10.84, 2.54, 12.27], [-4.3, -1.66, 13.57], [-10.81, 0.18, 13.73], [-13.0, 2.0, 13.99], [-6.45, -2.09, 15.24], [-10.62, 0.54, 16.48], [-12.94, 2.33, 16.8], [-10.8, 4.03, 17.16], [-12.79, -0.12, 18.09], [-6.5, 1.29, 7.39], [-8.66, 3.18, 7.7], [-6.49, 4.81, 7.77], [-8.67, 0.57, 9.12], [-8.67, 3.06, 10.5], [-6.5, 4.9, 10.68], [-2.16, 0.04, 10.89], [-6.5, 2.54, 12.27], [-6.54, 5.04, 13.61], [-6.55, 0.31, 13.95], [-8.66, 2.13, 14.16], [-8.52, 4.47, 15.57], [-6.73, 0.28, 17.05], [-8.74, 2.14, 17.89], [-6.42, 4.2, 17.53], [-8.43, -1.41, 18.82], [-2.16, 1.29, 7.39], [-4.33, 3.18, 7.7], [-12.99, -1.92, 7.77], [-4.33, 0.57, 9.12], [-4.33, 3.06, 10.5], [-13.0, -1.83, 10.68], [-15.17, 0.04, 10.89], [-13.0, -4.19, 12.27], [-13.1, -1.68, 13.55], [-2.23, 0.13, 13.77], [-4.34, 1.97, 14.24], [-4.41, 4.42, 15.45], [-2.25, 0.41, 16.59], [-4.44, 2.18, 17.5], [-13.08, -2.68, 17.2], [-3.8, -0.46, 18.69], [-15.17, 1.29, 7.39], [-10.83, -3.55, 7.7], [-8.66, -1.92, 7.77], [-10.84, -6.16, 9.12], [-10.83, -3.67, 10.5], [-8.67, -1.83, 10.68], [-10.83, 0.04, 10.89], [-8.67, -4.19, 12.27], [-8.65, -1.62, 13.52], [-15.21, 0.11, 13.73], [-10.86, -4.79, 13.98], [-11.0, -2.16, 15.23], [-15.04, 0.44, 16.46], [-11.01, -4.54, 16.78], [-8.77, -2.86, 16.69], [-16.65, 0.35, 18.63], [-9.12, 1.03, 31.0], [-11.15, -0.78, 31.01], [-8.5, -1.55, 29.8], [-9.4, 2.37, 28.84], [-7.78, 0.69, 28.82], [-10.12, 0.13, 28.1], [-7.5, -0.67, 26.71], [-9.49, -2.42, 26.71], [-10.12, 0.13, 25.39], [-7.77, 0.71, 24.59], [-9.4, 2.39, 24.57], [-8.5, -1.55, 23.92], [-9.11, 1.04, 22.45], [-11.08, -0.75, 22.5], [-8.51, -1.52, 21.32], [-10.8, -2.09, 20.27], [-9.18, -3.78, 20.22], [-10.31, 0.27, 19.4], [-13.81, -0.09, 31.0], [-5.01, 4.83, 31.01], [-13.2, -2.67, 29.8], [-14.1, 1.25, 28.84], [-12.47, -0.43, 28.82], [-14.82, -0.99, 28.1], [-12.19, -1.79, 26.71], [-3.35, 3.18, 26.71], [-14.82, -0.99, 25.39], [-12.48, -0.44, 24.59], [-14.09, 1.26, 24.56], [-13.19, -2.68, 23.72], [-13.87, -0.12, 22.47], [-5.01, 4.83, 22.39], [-13.12, -2.77, 21.03], [-4.66, 3.49, 20.24], [-3.06, 1.79, 20.18], [-14.72, -1.04, 19.63], [-5.87, -2.33, 31.0], [-7.9, -4.14, 31.01], [-11.75, 1.81, 29.8], [-6.15, -0.99, 28.84], [-4.53, -2.67, 28.82], [-6.87, -3.23, 28.1], [-10.75, 2.7, 26.71], [-12.74, 0.94, 26.71], [-6.87, -3.23, 25.39], [-4.54, -2.68, 24.58], [-6.15, -0.98, 24.56], [-11.75, 1.82, 23.76], [-5.87, -2.32, 22.4], [-7.85, -4.11, 22.41], [-11.79, 1.89, 21.09], [-14.08, 1.25, 20.3], [-12.43, -0.44, 20.55], [-6.76, -3.39, 19.23], [-7.67, 5.52, 31.0], [-9.71, 3.71, 31.01], [-7.06, 2.93, 29.8], [-1.46, 0.13, 28.84], [-6.33, 5.18, 28.82], [-8.68, 4.62, 28.1], [-6.05, 3.82, 26.71], [-8.05, 2.06, 26.71], [-8.68, 4.62, 25.39], [-6.33, 5.17, 24.57], [-1.45, 0.14, 24.55], [-7.05, 2.94, 23.77], [-7.66, 5.51, 22.4], [-9.69, 3.77, 22.42], [-7.04, 2.92, 21.12], [-9.46, 2.37, 20.4], [-7.81, 0.74, 20.23], [-8.63, 4.46, 19.48], [-10.56, -3.45, 31.0], [-1.76, 1.47, 31.01], [-9.95, -6.04, 29.8], [-10.85, -2.11, 28.84], [-9.22, -3.8, 28.82], [-11.57, -4.36, 28.1], [-8.94, -5.16, 26.71], [-6.6, 6.55, 26.71], [-11.57, -4.35, 25.39], [-9.22, -3.81, 24.58], [-10.86, -2.13, 24.57], [-9.94, -6.04, 23.81], [-10.54, -3.47, 22.39], [-1.73, 1.48, 22.38], [-9.95, -6.0, 21.18], [-1.47, 0.1, 20.27], [-6.36, 5.1, 20.22], [-11.57, -4.31, 19.38], [-4.42, 2.16, 31.0], [-6.46, 0.35, 31.01], [-3.81, -0.43, 29.8], [-4.71, 3.5, 28.84], [-3.08, 1.81, 28.82], [-5.43, 1.25, 28.1], [-2.8, 0.45, 26.71], [-4.8, -1.3, 26.71], [-5.43, 1.25, 25.39], [-3.07, 1.82, 24.56], [-4.71, 3.49, 24.54], [-3.8, -0.43, 23.88], [-4.41, 2.14, 22.37], [-6.44, 0.37, 22.41], [-3.82, -0.42, 21.26], [-6.19, -1.0, 20.26], [-4.55, -2.65, 20.21], [-5.5, 1.3, 19.66]], "relaxed_positions_A": [[-10.83, 1.29, 7.39], [-6.49, -3.55, 7.7], [-4.32, -1.92, 7.77], [-13.0, 0.57, 9.12], [-6.5, -3.67, 10.5], [-4.33, -1.83, 10.68], [-6.5, 0.04, 10.89], [-10.84, 2.54, 12.27], [-4.3, -1.65, 13.58], [-10.83, 0.18, 13.73], [-13.0, 2.04, 13.98], [-6.44, -2.02, 15.28], [-10.6, 0.56, 16.5], [-12.94, 2.31, 16.76], [-10.85, 4.09, 17.17], [-12.78, -0.12, 18.07], [-6.5, 1.29, 7.39], [-8.66, 3.18, 7.7], [-6.49, 4.81, 7.77], [-8.67, 0.57, 9.12], [-8.67, 3.06, 10.5], [-6.5, 4.9, 10.68], [-2.16, 0.04, 10.89], [-6.5, 2.54, 12.27], [-6.54, 5.03, 13.63], [-6.56, 0.29, 13.86], [-8.69, 2.11, 14.16], [-8.56, 4.49, 15.54], [-6.78, 0.29, 17.14], [-8.74, 2.29, 17.79], [-6.43, 4.2, 17.5], [-8.45, -1.47, 18.87], [-2.16, 1.29, 7.39], [-4.33, 3.18, 7.7], [-12.99, -1.92, 7.77], [-4.33, 0.57, 9.12], [-4.33, 3.06, 10.5], [-13.0, -1.83, 10.68], [-15.17, 0.04, 10.89], [-13.0, -4.19, 12.27], [-13.12, -1.7, 13.57], [-2.22, 0.15, 13.77], [-4.35, 1.97, 14.25], [-4.41, 4.45, 15.45], [-2.21, 0.4, 16.59], [-4.46, 2.17, 17.44], [-13.08, -2.69, 17.2], [-3.76, -0.41, 18.7], [-15.17, 1.29, 7.39], [-10.83, -3.55, 7.7], [-8.66, -1.92, 7.77], [-10.84, -6.16, 9.12], [-10.83, -3.67, 10.5], [-8.67, -1.83, 10.68], [-10.83, 0.04, 10.89], [-8.67, -4.19, 12.27], [-8.65, -1.63, 13.53], [-15.22, 0.14, 13.74], [-10.86, -4.74, 13.98], [-11.01, -2.13, 15.27], [-15.05, 0.44, 16.48], [-10.98, -4.56, 16.77], [-8.75, -2.83, 16.67], [-16.54, 0.5, 18.73], [-9.11, 1.04, 31.01], [-11.14, -0.77, 31.01], [-8.49, -1.54, 29.81], [-9.39, 2.38, 28.84], [-7.77, 0.7, 28.83], [-10.12, 0.14, 28.1], [-7.49, -0.66, 26.71], [-9.48, -2.42, 26.71], [-10.12, 0.14, 25.39], [-7.76, 0.73, 24.59], [-9.39, 2.4, 24.55], [-8.5, -1.54, 23.94], [-9.1, 1.05, 22.43], [-11.07, -0.74, 22.51], [-8.47, -1.54, 21.35], [-10.78, -2.08, 20.33], [-9.17, -3.79, 20.25], [-10.28, 0.26, 19.42], [-13.81, -0.08, 31.01], [-5.0, 4.84, 31.01], [-13.19, -2.67, 29.81], [-14.09, 1.26, 28.84], [-12.47, -0.42, 28.83], [-14.81, -0.98, 28.1], [-12.19, -1.78, 26.71], [-3.34, 3.19, 26.71], [-14.81, -0.98, 25.39], [-12.46, -0.42, 24.6], [-14.08, 1.27, 24.57], [-13.19, -2.67, 23.75], [-13.85, -0.12, 22.48], [-5.01, 4.84, 22.4], [-13.13, -2.75, 21.08], [-4.66, 3.51, 20.25], [-3.05, 1.81, 20.22], [-14.69, -1.04, 19.63], [-5.86, -2.32, 31.01], [-7.89, -4.13, 31.01], [-11.74, 1.82, 29.81], [-6.14, -0.98, 28.84], [-4.52, -2.66, 28.83], [-6.87, -3.22, 28.1], [-10.74, 2.7, 26.71], [-12.73, 0.95, 26.71], [-6.87, -3.22, 25.39], [-4.53, -2.67, 24.58], [-6.14, -0.97, 24.57], [-11.74, 1.83, 23.75], [-5.85, -2.31, 22.39], [-7.85, -4.11, 22.43], [-11.76, 1.89, 21.08], [-14.06, 1.26, 20.33], [-12.42, -0.44, 20.54], [-6.75, -3.42, 19.21], [-7.66, 5.53, 31.01], [-9.7, 3.72, 31.01], [-7.05, 2.94, 29.81], [-1.45, 0.14, 28.84], [-6.33, 5.19, 28.83], [-8.67, 4.63, 28.1], [-6.05, 3.83, 26.71], [-8.04, 2.07, 26.71], [-8.67, 4.63, 25.39], [-6.33, 5.18, 24.59], [-1.45, 0.14, 24.57], [-7.05, 2.95, 23.75], [-7.66, 5.52, 22.4], [-9.68, 3.77, 22.39], [-7.04, 2.94, 21.11], [-9.44, 2.37, 20.34], [-7.8, 0.72, 20.23], [-8.6, 4.5, 19.5], [-10.55, -3.44, 31.01], [-1.75, 1.48, 31.01], [-9.94, -6.03, 29.81], [-10.84, -2.1, 28.84], [-9.22, -3.79, 28.83], [-11.56, -4.35, 28.1], [-8.94, -5.15, 26.71], [-6.59, 6.56, 26.71], [-11.56, -4.34, 25.39], [-9.22, -3.79, 24.6], [-10.85, -2.12, 24.58], [-9.93, -6.03, 23.85], [-10.53, -3.48, 22.43], [-1.73, 1.48, 22.4], [-9.93, -6.01, 21.25], [-1.45, 0.12, 20.27], [-6.32, 5.14, 20.19], [-11.58, -4.26, 19.41], [-4.41, 2.16, 31.01], [-6.45, 0.35, 31.01], [-3.8, -0.42, 29.81], [-4.7, 3.5, 28.84], [-3.07, 1.82, 28.83], [-5.42, 1.26, 28.1], [-2.8, 0.46, 26.71], [-4.79, -1.29, 26.71], [-5.42, 1.26, 25.39], [-3.07, 1.83, 24.58], [-4.7, 3.5, 24.54], [-3.8, -0.42, 23.87], [-4.41, 2.14, 22.39], [-6.43, 0.37, 22.4], [-3.82, -0.42, 21.27], [-6.17, -1.0, 20.23], [-4.54, -2.64, 20.15], [-5.48, 1.32, 19.66]], "largest_force_eV_per_A": 0.023}, "notes_on_the_results": {"warnings": ["The joined cell has rearranged, moving an atom of Au in AuSn by 1.5 Å, and another search could end elsewhere.", "The crystals have begun to react or mix, and the values include that. These atoms have lost at least half of their shortest bonds to their own crystal, and are bonded to the other: 1 Au of AuSn (from Sn to Al)."]}, "run_times": ["structure search with the learned potential PET-MAD and D3 (172 atoms): 320 s on 16 vCPUs (AMD EPYC).", "r²SCAN+rVV10 relaxation of a slab in our DFT code, 7 runs (64 to 172 atoms): 69 to 909 s each on 16 vCPUs (AMD EPYC).", "r²SCAN+rVV10 single point of a slab in our DFT code, 3 runs (172 atoms): 439 to 685 s each on 60 vCPUs (AMD EPYC, Intel Xeon).", "r²SCAN+rVV10 single point of a slab in our DFT code, 4 runs (64 to 108 atoms): 75 to 211 s each on 16 vCPUs (AMD EPYC, Intel Xeon)."]}